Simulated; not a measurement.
{"formula": "In2GaF5", "space_group": "C2/c", "property": "point defect", "of": {"defect": "Cr on Ga's site"}, "method": {"name": "r²SCAN+rVV10 supercell at one k-point, searched from several starting structures in PBEsol, corrected for its size, and set against HSE06's band edges", "program": "VASP 6.6.1, with our DFT code for the band edges and the permittivity, and pydefect 0.10.1 for the correction", "known_error": "Twenty-nine levels of Ti to Cu, nearly all in tetrahedral semiconductors, were 0.2 eV from measured ones on average, but both in gaps of over 3.5 eV were 0.8 too high; formation energies were 0.5 eV off for Schottky and Frenkel pairs, nearly all in halides, and a like calculation of neutral oxygen vacancies was 0.8 eV off."}, "notes": ["Charges from +3 to −1 were calculated, in a supercell of 80 atoms whose images lie 10.8 Å apart. There, at one mean-value k-point, away from Γ, VASP relaxed 31 defect structures with PBEsol, and then, with r²SCAN+rVV10, the best at each charge that the defect held. A relaxation stops, often at its first step in the second functional, once it is predicted to gain under 4 meV more in the first or 8 meV in the second, and that gain is counted. One that runs out of steps may have up to 50 meV left. The size correction (after Kumagai and Oba) uses a static permittivity of 12 to 40 by axis.", "Only the nearest neighbours are listed, so longer bonds may be left out.", "The remaining notes are on the crystal's structure and ground state.", "The gap of a halide in r²SCAN+rVV10 is typically 25 to 35% too narrow, by our tests."], "caution": "Some of these results are doubtful; see the notes after them.", "structure": {"cell": {"a": 17.785, "b": 4.967, "c": 7.229, "beta": 123.61}, "sites": [["In", "8f", 0.1591, 0.5361, 0.5122], ["Ga", "4a", 0, 0, 0], ["F", "4e", 0, 0.8447, 0.25], ["F", "8f", 0.062, 0.3107, 0.1622], ["F", "8f", 0.111, 0.1574, 0.6039]], "relaxed_in": "r²SCAN+rVV10", "starting_structure": "a calculated one from the Alexandria database"}, "values": {"stable_charges": null, "transition_levels": null, "formation_energy_with_fermi_level_at_valence_band_top_eV": null, "formation_energy_with_fermi_level_in_mid_gap_eV": null}, "ground_state": {"method": "r²SCAN+rVV10", "program": "our DFT code", "energy_above_hull_meV_per_atom": 35, "magnetic_order": "none"}, "notes_on_the_results": {"notes": ["The band edges are HSE06's, by our DFT code, 2.9 eV apart. Aligned by the mean electrostatic potential, HSE06's valence-band top lies 0.22 eV below r²SCAN+rVV10's, and its conduction-band bottom 0.29 eV above r²SCAN+rVV10's, whose gap is 2.39 eV with the supercell's settings. Unless it is said below, a deep level stays put while those edges move, so its depth changes by that edge's shift.", "The defect's levels aren't settled, since at a charge of +3 a run didn't finish or didn't settle.", "The study goes on without counting those runs of the defect, so none of the numbers below is settled. That leaves no calculated state at a charge of +3, though one there may be stable. It may lie far lower, so any formation energy below may be far too high, and any charge beyond those that were calculated is a guess. As the Fermi level rises through the gap, the defect's charge goes from 0 to −1. (0/−1) lies 2.53 eV above the valence-band top and 0.38 eV below the conduction-band bottom.", "At a charge of 0, with three unpaired electrons and 97% of the atoms' spin on one Cr, it has 6 F at 1.89 to 1.95 Å, where Ga had 6 F at 1.85 to 1.96 Å. At a charge of −1, with four unpaired electrons and 96% of the atoms' spin on one Cr, it has 6 F at 1.94 to 2.25 Å, where Ga had 6 F at 1.85 to 1.96 Å.", "Formation energy, not settled: −0.10 eV with the Fermi level in mid-gap (−0.10 eV at the valence-band top and −0.48 eV at the conduction-band bottom), under the conditions of growth that favour the defect most, with chemical potentials, counted from the elements at 0 K, of −1.15 eV for Cr and −0.39 eV for Ga, in equilibrium with solid GaF₃ from the Materials Project and solid CrF₃ from the Materials Project. Where the energy is below zero, the defect would form until it had moved the Fermi level. These energies put the crystal 35 meV per atom above its competing phases of other formulas, so it is taken as level with them, which narrows the chemical potentials' range or fixes them.", "At a charge of −1 the defect can capture a hole from the valence-band top, which frees 2.53 eV. Its luminescence isn't settled, since its levels aren't, so these numbers are only for information. The atoms then move, by 4.9 amu^½ Å in mass-weighted distance, and give 1.47 eV to phonons, so the emission peaks at 1.07 eV. Of that relaxation, 0.37 eV is the correction for the cell's size, mostly for the ions' polarisation beyond it. The motion and its forces are only those within the cell. By the forces that set off that motion, the phonons' mean energy is 39 meV, and so the Huang–Rhys factor is 38. That makes the band 0.56 eV wide at half its height in the cold, and 0.70 eV at 300 K. The two states' parabolas cross 0.19 eV up, which is the classical barrier to capture without light. Any error in HSE06's gap passes into these energies.", "At a charge of +1 and −1 at least one starting structure didn't settle, or rearranged the whole cell, and is left out. Where Cr has a partly filled d or f shell, its levels are less sure, since r²SCAN misplaces such a shell.", "The remaining notes are on the crystal's structure and ground state.", "The crystal's relaxation moved far from the starting structure."]}, "run_times": {"this_property": ["Our DFT code, r²SCAN single point (16 atoms, 50 k-points): 10 s on 4 vCPUs (AMD EPYC).", "Our DFT code, r²SCAN single point (16 atoms, 160 k-points): 9 s on 16 vCPUs (AMD EPYC).", "Our DFT code, r²SCAN single point with band energies (16 atoms, 50 k-points, bands at 102 k-points): 12 s on 16 vCPUs (AMD EPYC).", "Our DFT code, r²SCAN single point with band energies, 2 runs (16 atoms, 50 k-points): 13 s (bands at 17 k-points) and 16 s (bands at 31 k-points) on 4 vCPUs (AMD EPYC).", "Our DFT code, HSE06 single point with band energies (16 atoms, 50 k-points, bands at 4 k-points): 2.8 min on 16 vCPUs (AMD EPYC).", "Our DFT code, r²SCAN single point with band energies (16 atoms, 72 k-points, bands at 4 k-points): 13 s on 4 vCPUs (AMD EPYC).", "Our DFT code, r²SCAN DFPT Γ-point phonons, permittivity and Born charges with their ground state (16 atoms, 72 k-points, further k-points of its own for the field's response): 65 s on 16 vCPUs (AMD EPYC).", "pydefect, finite-size charge corrections, 27 runs: 2 to 5 s each on 4 vCPUs (AMD EPYC), summing to 80 s.", "Its runs, timed or not, include those on the perfect crystal, and any on an element, but not those behind its hull of competing phases."]}}